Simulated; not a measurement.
{"formula": "C6H14N4", "space_group": "C2/c", "property": "lattice thermal conductivity", "of": {"temperature_K": 300}, "method": {"name": "the phonons' Boltzmann equation with three-phonon, four-phonon and isotope scattering, and wave-like tunnelling between branches, on forces from r²SCAN+rVV10", "program": "The DFT code, phono3py 4.13 and FourPhonon 1.3, with our own scripts for the force constants", "known_error": "In our tests near 300 K, some in PBEsol, crystals that were too anharmonic for this method or had imaginary modes came out at 0.3 to 4 times the measured value."}, "notes": ["An element's sites are numbered in the order in which the structure lists them.", "Wavevectors q are in the reciprocal axes of the conventional cell.", "The remaining notes are on the crystal's structure and ground state.", "In a crystal of molecules, the gap in r²SCAN+rVV10 was typically 35 to 45% narrower than by G₀W₀ in our tests."], "caution": "Some of these results are doubtful; see the notes after them.", "values": {"conductivity_W_per_m_K": null}, "structure": {"cell": {"a": 10.666, "b": 10.225, "c": 8.696, "beta": 124.83}, "sites": [["C", "8f", 0.1052, 0.1167, 0.4773], ["C", "8f", 0.1585, 0.4621, 0.2281], ["C", "8f", 0.1787, 0.1966, 0.7812], ["H", "8f", -0.004, 0.1615, 0.4309], ["H", "8f", 0.0846, 0.0176, 0.421], ["H", "8f", 0.059, 0.3974, 0.1667], ["H", "8f", 0.0726, 0.2526, 0.7017], ["H", "8f", 0.1573, 0.1731, 0.4198], ["H", "8f", 0.1453, 0.4809, 0.6134], ["H", "8f", 0.1615, 0.4724, 0.829], ["N", "8f", 0.2013, 0.1121, 0.6796], ["N", "8f", 0.2243, 0.293, 0.039]], "relaxed_in": "r²SCAN+rVV10", "starting_structure": "a measured one from the Crystallography Open Database"}, "ground_state": {"method": "r²SCAN+rVV10", "program": "dft", "energy_above_hull_meV_per_atom": 200, "magnetic_order": "none"}, "notes_on_the_results": {"notes": ["The conductivity isn't settled, since at 300 K the calculated widths of its phonons are on average 71.6% of their frequencies, counting none as over 100%, and we trust this perturbation theory only up to 8%. Without four-phonon scattering, whose calculated rates are unsure once they are so high, the mean width would be 12.4%. The fitted force constants give no imaginary phonon.", "Much of the heat would pass by tunnelling between modes, which this method overestimates in a crystal of weakly bound layers, chains or molecules. The solution itself came to 6.61 W/(m K), as a mean over directions. That and the figures below may be far off, and count as no values. In our tests, crystals that were too anharmonic mostly came out at 0.4 to 0.9 times their measured conductivities, but CuI at 4 times. The force constants were fitted to the forces in 70 randomly displaced supercells, with Born charges found by perturbation theory with r²SCAN.", "By direction, the solution came to 7.22 W/(m K) along a, 7.05 along b and 5.95 along c, and its principal values are 5.55, 7.05 and 7.24. The lowest lies 6° from the normal to a and b. The lowest isn't settled, since much of it is tunnelling between modes, which this method overestimates across weakly bound layers or chains. The middle principal value, 7.05, may be too high, since 100% of it is tunnelling between modes, which this method overestimates across weakly bound chains or molecules.", "The heat capacity is 1.74 MJ/(m³ K). In displacements as large as classical thermal motion's, the cubic forces are 13% of the harmonic ones. The strongest bonds set that figure, which says little of a loosely held atom. Over all the modes, most of which carry little heat, the phonons' widths are on average 71.6% of their frequencies, and would be 12.4% without four-phonon scattering. Four-phonon collisions make 74% of the scattering of those that carry the heat.", "Half of the heat is carried by phonons below 47 cm⁻¹, and nine tenths below 681, in a spectrum that reaches 3108 and whose widest gap runs from 1666 to 2952. Half is carried by free paths of over 0.22 nm, in modes that hold 2.3% of the heat capacity. Half is carried by phonons that are faster than 1.6 km/s, and half by those that live longer than 0.19 ps. These medians follow whichever modes still carry the heat, so more scattering can raise them.", "By frequency, in steps of 100 cm⁻¹ from zero, the shares of the heat are 74, 3, 1, 5, 3, 4 and 7%, with 4% above 700. By branch, counted from the lowest at each wavevector, the first 6 carry 22, 26, 7, 3, 4 and 3%, and the other 138 together 35%.", "These are the 8 modes with the largest shares of the heat on this mesh of 90 wavevectors, each with its number of equivalent wavevectors, its frequency, speed and lifetime, and their joint share: branch 1 at q = (1/3, 0, −1/5), ×2, 21 cm⁻¹, 2.5 km/s, 0.45 ps, 6.2%; branch 2 at q = (1/3, 0, −1/5), ×2, 25 cm⁻¹, 2.6 km/s, 0.30 ps, 4.8%; branch 2 at q = (1/3, 1/3, −1/5), ×4, 32 cm⁻¹, 2.3 km/s, 0.21 ps, 4.5%; branch 2 at q = (0, 1/3, 0), ×2, 28 cm⁻¹, 1.7 km/s, 0.59 ps, 4.0%; branch 3 at q = (0, 1/3, 0), ×2, 36 cm⁻¹, 3.1 km/s, 0.12 ps, 3.0%; branch 2 at q = (2/3, 0, −1/5), ×2, 44 cm⁻¹, 2.6 km/s, 0.24 ps, 2.5%; branch 1 at q = (0, 1/3, 1/5), ×4, 25 cm⁻¹, 1.9 km/s, 0.17 ps, 2.5%; branch 6 at q = (1, 0, −2/5), ×2, 75 cm⁻¹, 2.5 km/s, 0.28 ps, 2.4%. The modes nearest Γ also stand for the longer waves that the mesh misses, so their shares, and those of the lowest frequencies, depend on the mesh. The four-phonon rates are sampled at random, so the lifetime and share of a mode that is scattered mostly that way can be far off.", "It would be 3% higher without four-phonon scattering, the same with one isotope of each element, and the same by relaxation times, which treat every collision as resisting the flow. Tunnelling between modes gives 100% of it, or 6.6 W/(m K), which is left out of the shares of the heat above. In grains of 100 nm, whose walls scatter every phonon, it is 6.61 W/(m K), or 100% as much. That includes 6.6 W/(m K) of tunnelling, which was calculated again with the walls' scattering added to the modes' widths. Of the heat in those grains, tunnelling aside, half is carried below 47 cm⁻¹ and nine tenths below 681, and the lowest three branches carry 54%. Tunnelling isn't calculated again for the mean values without four-phonon scattering and with one isotope of each element, but is held at 6.6 W/(m K).", "By the fitted force constants, the lowest optical mode at Γ is 60 cm⁻¹, with 59% of its kinetic energy on C (50% on C2) and 35% on H (14% on H3 and 12% on H6); and the lowest mode of the waves that double the cell, at q = (1/2, 1/2, 0), is 24 cm⁻¹, with 55% of its kinetic energy on C (31% on C2 and 13% on C1), 31% on N (17% on N1 and 13% on N2) and 15% on H. Under 40 cm⁻¹ the fit can be off by tens of cm⁻¹, and can hide a weak instability. A mode can be low because its atoms are heavy, so these shares needn't show which atom is held most loosely.", "At 300 K its phonons are strongly damped. Heat then also shifts their frequencies, which is left out, and can change the value by a third or more. The widths and the four-phonon share may be too high, and the conductivity too low, since the crystal has stiff bonds, with phonons up to 3108 cm⁻¹, and where such bonds swing, as in a molecular ion, this method can overstate four-phonon scattering. Hydrogen's zero-point motion is large, and its effect on the force constants is left out. In our test, r²SCAN gave LiH 1.5 times its measured conductivity, and NaH 3 times a pressed pellet's.", "In its harmonic spectrum, by frozen waves, a mode at Γ or on the zone's boundary is too soft, beside the calculation's noise, to be sure of its frequency or that it's real.", "The remaining notes are on the crystal's structure and ground state.", "Its volume ends 7% smaller and its cell's b ends 6% shorter than in the measured structure from which it began. The calculation leaves out thermal and zero-point expansion."]}, "run_times": {"this_property": ["Drawing of randomly displaced supercells: 10 s on 4 vCPUs (AMD EPYC).", "r²SCAN+rVV10 single point, 74 runs: from 4 s (144 atoms, 4 k-points) to 53 s (240 atoms, 4 k-points) on 16 vCPUs, summing to 17 min.", "r²SCAN DFPT permittivity and Born charges with their ground state (48 atoms, 3×3×3 k-mesh, further k-points of its own for the field's response): 15 s on 16 vCPUs (Intel Xeon).", "phono3py and FourPhonon, phonon Boltzmann transport with three-phonon scattering and randomly sampled four-phonon processes, after a fit of force constants to given forces (48 atoms, 90 three-phonon q-points): 30 min on 16 vCPUs (AMD EPYC).", "Together these used 13 vCPU-hours."]}}